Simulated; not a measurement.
{"formula": "FeNi9In2", "space_group": "P4/mmm", "property": "band gap", "method": {"name": "HSE06, without phonons or spin–orbit coupling", "program": "dft", "known_error": "In our tests HSE06 closed several narrow gaps, of up to 0.3 eV, and an optical one of 0.75 eV. A zero can also be false where the real crystal has a lower symmetry."}, "notes": ["The remaining notes are on the crystal's structure and ground state.", "r²SCAN puts the magnetic metals Cr, Fe and Co too low in energy beside many of their compounds, so one that has been made can seem unstable, most of all where that element is among its competing phases.", "r²SCAN can give a metal moments that are too large, or that the real one lacks, and can choose the wrong order."], "values": {"band_gap_eV": 0.0}, "structure": {"cell": {"a": 3.649, "c": 10.868}, "sites": [["Fe", "1a", 0, 0, 0], ["Ni", "1c", 0.5, 0.5, 0], ["Ni", "2e", 0, 0.5, 0.5], ["Ni", "2h", 0.5, 0.5, 0.3287], ["Ni", "4i", 0, 0.5, 0.1515], ["In", "2g", 0, 0, 0.3269]], "relaxed_in": "r²SCAN", "starting_structure": "a guess, made by putting other elements into a known structure and scaling its cell"}, "ground_state": {"method": "r²SCAN", "program": "dft", "energy_above_hull_meV_per_atom": 50, "band_gap_eV": 0.0, "magnetic_order": "ferromagnetic"}, "notes_on_the_results": {"notes": ["Neither spin has a gap at the Fermi level in HSE06."]}, "run_times": {"this_property": ["HSE06 single point with band energies (12 atoms, 128 k-points, bands at 9 k-points, spin-polarised): 49 s on 16 vCPUs (AMD EPYC).", "HSE06 single point (12 atoms, 128 k-points, spin-polarised): 55 s on 16 vCPUs (AMD EPYC).", "Together these used 28 vCPU-minutes."]}}